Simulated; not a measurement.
{"formula": "Mo3Ir", "space_group": "Pm-3n", "property": "lattice thermal conductivity", "of": {"temperature_K": 300}, "method": {"name": "harmonic phonons by finite displacements in r²SCAN", "program": "Our DFT code for the forces and phonopy 4.13 for the interpolation, with our own scripts for the force constants and sums", "known_error": "In our tests of r²SCAN, 11 of 136 crystals with a measured structure had an imaginary mode, and in 7 crystals whose lowest mode was at 20i to 73i cm⁻¹, VASP's lay within 9 cm⁻¹ of it."}, "notes": ["The electrons are smeared by 0.15 eV, which weakens any anomaly that comes from the Fermi surface.", "In a metal an imaginary mode can depend on the functional: in our test on a compound without moments, one of about 70i cm⁻¹ in r²SCAN was a real 75 in PBEsol.", "The k-points can move a metal's low modes far: in our tests a denser mesh raised one by half in one metal, and made a large imaginary one real in another.", "The values leave out spin–orbit coupling."], "caution": "Some of these results are doubtful; see the notes after them.", "values": {"conductivity_W_per_m_K": null}, "structure": {"cell": {"a": 4.967}, "sites": [["Mo", "6c", 0.25, 0, 0.5], ["Ir", "2a", 0, 0, 0]], "relaxed_in": "r²SCAN", "starting_structure": "a calculated one from the Materials Project"}, "ground_state": {"method": "r²SCAN", "program": "our DFT code", "energy_above_hull_meV_per_atom": 75, "magnetic_order": "none"}, "notes_on_the_results": {"notes": ["No conductivity was calculated, since the Boltzmann equation needs every phonon to be real.", "The imaginary modes weren't calculated again with more k-points, although too few can make one where the bands are steep.", "There are imaginary modes at 2 of the 5 wavevectors that were calculated. The lowest calculated mode is 47i cm⁻¹ at M. It has 65% of its kinetic energy on Mo and 35% on Ir. Mo moves furthest. So the crystal, as calculated, would distort at 0 K, unless zero-point motion prevents it. Heat can make such a structure stable, which harmonic phonons can't show."]}, "run_times": {"this_property": ["Our DFT code, r²SCAN single point, 3 runs (8 atoms, 1,024 k-points): 7 s to 1.9 min each on 4 vCPUs, summing to 3.9 min.", "Our DFT code, r²SCAN single point, 5 runs: from 4 s (16 atoms, 8×8×8 k-mesh) to 7 s (32 atoms, 256 k-points) on one H100 GPU, summing to 27 s.", "Our DFT code, r²SCAN single point, 3 runs: from 70 s (16 atoms, 512 k-points) to 2.9 min (32 atoms, 256 k-points) on 16 vCPUs, summing to 5.3 min.", "phonopy, phonon spectrum and thermal properties from given force constants (8 atoms): 1 s on 4 vCPUs (AMD EPYC).", "phonopy, phonon density of states from given force constants (8 atoms): 2 s on 4 vCPUs (AMD EPYC).", "Together these used 1.7 vCPU-hours and 27 s of an H100."]}}